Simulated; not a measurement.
{"formula": "Ni5Ga3", "space_group": "Cmmm", "property": "surface energy and work function", "of": {"face": "(2 2 1)", "termination": "NiGa, with Ni3Ga at 0.12 Å beneath it as cut"}, "method": {"name": "r²SCAN on a slab", "program": "dft", "known_error": "In our r²SCAN tests, work functions were 0.2 eV too low on average and up to 0.7 (37 faces of 16 crystals), and five elements' mean surface energies within 21% of measurement; compounds' are untested."}, "notes": ["The slab has no spin, so any moment that Ni would take up at the face is left out.", "The surface stress is rough: in our test on one face of a metal, it went from 0.8 to 1.9 N/m with the mesh and the thickness.", "The cut breaks 31.4 Ni–Ga (2.38 to 2.58 Å), 17.9 Ni–Ni (2.50 to 2.63 Å) and 4.5 Ga–Ga (2.79 Å) bonds per nm², for the two new faces together.", "The slab is bare and stoichiometric. A learned potential (PET-OMat) chose its cut and starting positions, from which r²SCAN relaxed it. A reconstruction may have been missed, and no other thickness was tried."], "structure": {"cell": {"a": 6.686, "b": 7.436, "c": 3.699}, "sites": [["Ni", "2a", 0, 0, 0], ["Ni", "4e", 0.25, 0.25, 0], ["Ni", "4h", 0.2749, 0, 0.5], ["Ga", "2b", 0.5, 0, 0], ["Ga", "4j", 0, 0.219, 0.5]], "relaxed_in": "r²SCAN", "starting_structure": "a measured one from the Crystallography Open Database", "slab": {"atoms": 40, "thickness_A": 10.3, "surface_cell": {"a": 5.0, "b": 8.93, "gamma": 86.6}}}, "values": {"surface_energy_J_per_m2": 1.59, "work_function_eV": 4.9, "tensile_surface_stress_averaged_over_directions_N_per_m": 3.7, "outer_atoms_move_out_from_slab_middle_A": {"Ni": -0.14, "Ga": 0.08}}, "ground_state": {"method": "r²SCAN", "program": "dft", "energy_above_hull_meV_per_atom": 0, "magnetic_order": "none"}, "run_times": {"this_property": ["The learned potential PET-OMat, first guess at the structure, which DFT may not use (8 atoms): 10 s on 4 vCPUs (Intel Xeon).", "The learned potential PET-OMat, screening and relaxations of candidate slabs, 3 runs (at most 112 atoms): from 41 s (1 face) to 3.0 min (12 faces) on 16 vCPUs, summing to 4.6 min.", "r²SCAN relaxation in a fixed cell, 5 runs (cell with vacuum): from 36 s (24 atoms, 60 k-points, 5 steps) to 74 s (48 atoms, 40 k-points, 5 steps) on 16 vCPUs (AMD EPYC), summing to 4.0 min.", "r²SCAN single point, 7 runs: from 18 s (8 atoms, 2,310 k-points) to 82 s (48 atoms, 88 k-points, cell with vacuum) on 16 vCPUs (AMD EPYC), summing to 5.6 min.", "r²SCAN single point, 2 runs (8 atoms): 33 s (2,430 k-points) and 72 s (2,464 k-points) on 4 vCPUs (Intel Xeon 6975P-C).", "r²SCAN single point (16 atoms, 1,232 k-points): 49 s on 16 vCPUs (AMD EPYC).", "Together these used 4.2 vCPU-hours.", "These runs were for 5 cuts of its faces together."]}}